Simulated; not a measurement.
{"formula": "Bi10O12(SeO4)3", "space_group": "C2", "property": "spin–orbit splittings at the band edges", "method": {"name": "r²SCAN with spin–orbit coupling", "program": "dft", "known_error": "In our tests on 11 semiconductors with no atom heavier than tellurium, r²SCAN's split-off energies were typically 5% under the measured ones (in Carrier and Wei, arXiv:cond-mat/0403409), while its gaps are usually too narrow, and its spin splittings have had only one test against measurement (Sakano et al., arXiv:1205.3005)."}, "notes": ["The bands, and so the gap, were made self-consistent with spin–orbit coupling, with no atom moved.", "Coordinates of k are in the reciprocal axes of the conventional cell.", "The remaining notes are on the crystal's structure and ground state.", "With spin–orbit coupling a gap in r²SCAN is usually too narrow, so it needn't be nearer the real one than the gap without."], "caution": "The crystal's structure or ground state is in some doubt; see the notes after the results.", "structure": {"cell": {"a": 23.791, "b": 5.706, "c": 8.502, "beta": 97}, "sites": [["Bi", "4c", 0.0347, 0, 0.3156], ["Bi", "4c", 0.077, 0.4985, 0.5877], ["Bi", "4c", 0.1463, 0.4959, 0.2398], ["Bi", "4c", 0.1933, 0.9236, 0.5443], ["Bi", "4c", 0.2412, 0.4961, 0.8152], ["Se", "2a", 0, 0.4875, 0], ["Se", "4c", 0.1304, 0.9728, 0.9177], ["O", "2b", 0, 0.2064, 0.5], ["O", "2b", 0, 0.7231, 0.5], ["O", "4c", 0.0201, 0.3278, 0.8553], ["O", "4c", 0.0526, 0.6543, 0.079], ["O", "4c", 0.0798, 0.9031, 0.7759], ["O", "4c", 0.1007, 0.274, 0.3942], ["O", "4c", 0.1077, 0.7578, 0.4154], ["O", "4c", 0.1127, 0.0972, 0.0794], ["O", "4c", 0.1686, 0.7366, 0.9735], ["O", "4c", 0.1739, 0.1518, 0.8371], ["O", "4c", 0.1771, 0.5726, 0.6336], ["O", "4c", 0.2207, 0.7593, 0.3395], ["O", "4c", 0.2235, 0.2758, 0.3129]], "relaxed_in": "r²SCAN", "starting_structure": "a guess, made by putting other elements into another crystal's structure, and relaxing or resizing it with learned potentials"}, "values": {"r²SCAN_gap_without_the_coupling_eV": 3.14, "r²SCAN_gap_with_the_coupling_eV": 2.86, "valence_top_at": "near k = (0.29, 0.29, −0.37)", "conduction_bottom_at": "near k = (0.5, 0, −0.37)", "valence_spin_splitting_meV": 19, "conduction_spin_splitting_meV": 46, "conduction_spin_splitting_coefficient_α_eV_Å": 0.33}, "ground_state": {"method": "r²SCAN", "program": "dft", "energy_above_hull_meV_per_atom": 0, "magnetic_order": "none"}, "notes_on_the_results": {"notes": ["Without the coupling, neither edge is a threefold level that lies clear of the other bands, so no split-off energy is given.", "Spins at the valence edge: the band's two branches lie 19 meV apart, with their spins roughly along [1 0 1]. The edge is a valley away from the k-points at which time reversal makes them meet, so it has no linear coefficient. Of such points the band comes nearest to the edge at Γ, 2.5 meV lower, near which its branches part by 2αk, with α of 0.07 eV Å along [1 0 2] and next to nothing across it.", "Spins at the conduction edge: the band's two branches lie 46 meV apart. The edge lies 0.153 Å⁻¹ from the zone-boundary point k = (1, 0, −0.5), where time reversal makes them meet, and 20 meV lower than the band there. Near that point they part by 2αk, with a linear coefficient α of 0.33 eV Å along [0 1 0], 0.18 along [3 0 1], and next to nothing at right angles to both. The edge's offset is partly in a direction with less splitting, and parts the levels only as 0.069 Å⁻¹ would at the largest α. The spins point towards the point or away from it, in a radial pattern, one way where k lies roughly along [0 0 1] and the other way where it lies across that. Their component along any one axis makes up at most 80% of their squared length, with each direction of k weighted by its splitting squared. But the spin–orbit field that splits the branches keeps less to one axis than the spins do, since they follow it more fully along some axes than along others. The field's share, which is the largest α² over the sum of α² along α's three principal axes, is 76%, and counts as the overall share. Rashba's pattern makes up 1% of the spins' squared length, with the same weights.", "The remaining notes are on the crystal's structure and ground state.", "The ground state's band edges weren't searched for again with spin–orbit coupling, so its gap with that may be too wide.", "Without spin–orbit coupling, a wide gap in r²SCAN of an oxide of Bi is typically within about 10% of the measured edge of absorption."]}, "run_times": {"this_property": ["r²SCAN+SOC single point with band energies (37 atoms, 25 k-points, with a search for the band edges over many further k-points): 4.3 min on 16 vCPUs (AMD EPYC)."]}}